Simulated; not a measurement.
{"formula": "SrCa2F6", "space_group": "I4/mmm", "property": "phonon spectrum", "method": {"name": "harmonic phonons by finite displacements in r²SCAN", "program": "The DFT code for the forces and phonopy 4.13 for the interpolation, with our own scripts for the force constants and sums", "known_error": "In our tests of r²SCAN on insulators without moments, the highest optical frequency at Γ, without any longitudinal shift, was typically 1.3% from the measured one (91 crystals) and the entropy at 298 K 1.2% (62), with nine in ten within about 6 and 4%, but one soft polar mode was 30% too low."}, "notes": ["The force constants are from frozen waves at 10 distinct wavevectors, on a superlattice that is at least 11 Å across.", "The LO–TO splitting is from Born charges and ε∞ found by perturbation theory with r²SCAN.", "The optical frequencies at Γ are without the shift of the longitudinal modes.", "The sums over the modes are given whether or not the crystal survives to each temperature, and leave out anharmonicity and thermal expansion.", "An instability between the calculated wavevectors could be missed, as could a weak one to a uniform strain.", "The Debye temperature is that of a Debye spectrum with the same mean frequency, and can lie far from the usual one, which rests on the sound waves.", "The dispersion's lines are in the reciprocal axes of the conventional cell, and run from Γ up to the wave that doubles the primitive cell. At ζ = 0 the longitudinal modes have their shift for that direction.", "Wavevectors q are in the reciprocal axes of the conventional cell.", "The remaining notes are on the crystal's structure and ground state.", "The gap of a halide in r²SCAN is typically 25 to 35% too narrow, by our tests."], "values": {"has_imaginary_modes": false, "highest_frequency_cm-1": 449, "optical_frequencies_at_gamma_cm-1": [106, 106, 138, 138, 192, 202, 202, 213, 222, 222, 226, 240, 240, 249, 253, 309, 309, 318, 320, 320, 323, 323, 406, 412], "highest_longitudinal_frequency_at_gamma_cm-1": 449, "frequencies_at_zone_boundary_cm-1": {"q = (0, 0, 1)": [53, 53, 68, 68, 119, 137, 150, 168, 168, 181, 181, 230, 230, 238, 238, 272, 284, 304, 309, 309, 322, 322, 322, 322, 385, 428, 446], "q = (1/2, 0, 1/2)": [100, 115, 126, 142, 144, 156, 196, 215, 232, 237, 242, 245, 251, 261, 264, 265, 266, 273, 282, 291, 292, 302, 323, 337, 338, 362, 379], "q = (1/2, 1/2, 0)": [119, 128, 137, 154, 156, 159, 168, 188, 190, 193, 198, 213, 216, 217, 239, 249, 278, 284, 296, 313, 314, 321, 325, 342, 366, 367, 386]}, "dispersion_cm-1": {"(ζ, 0, 0)": {"ζ = 0": [0, 0, 0, 106, 106, 138, 138, 192, 202, 202, 213, 222, 222, 226, 240, 249, 253, 309, 309, 318, 318, 320, 323, 323, 406, 412, 443], "ζ = 1/2": [100, 115, 129, 142, 144, 149, 204, 222, 226, 234, 245, 245, 250, 252, 263, 265, 268, 276, 285, 291, 292, 299, 325, 333, 346, 356, 381], "ζ = 1": [53, 53, 68, 68, 119, 137, 150, 168, 168, 181, 181, 230, 230, 238, 238, 272, 284, 304, 309, 309, 322, 322, 322, 322, 385, 428, 446]}, "(ζ, ζ, 0)": {"ζ = 0": [0, 0, 0, 106, 106, 138, 138, 192, 202, 202, 213, 222, 222, 226, 240, 249, 253, 309, 309, 318, 318, 320, 323, 323, 406, 412, 443], "ζ = 1/4": [89, 90, 132, 136, 151, 159, 190, 195, 207, 218, 229, 234, 238, 240, 244, 248, 270, 271, 272, 283, 317, 321, 322, 337, 366, 368, 422], "ζ = 1/2": [119, 128, 137, 154, 156, 159, 168, 188, 190, 193, 198, 213, 216, 217, 239, 249, 278, 284, 296, 313, 314, 321, 325, 342, 366, 367, 386]}, "(0, 0, ζ)": {"ζ = 0": [0, 0, 0, 106, 106, 138, 138, 192, 202, 202, 218, 222, 222, 226, 240, 240, 249, 309, 309, 318, 320, 320, 323, 323, 403, 412, 449], "ζ = 1/2": [30, 30, 65, 89, 89, 153, 153, 167, 183, 194, 194, 226, 226, 239, 239, 252, 271, 309, 309, 313, 321, 321, 323, 323, 392, 422, 448], "ζ = 1": [53, 53, 68, 68, 119, 137, 150, 168, 168, 181, 181, 230, 230, 238, 238, 272, 284, 304, 309, 309, 322, 322, 322, 322, 385, 428, 446]}}, "density_of_states": {"bin_width_cm-1": 25, "percent_of_modes": [0, 0, 1, 3, 5, 6, 9, 6, 9, 13, 11, 8, 12, 5, 5, 4, 2, 1]}, "mean_frequency_cm-1": 242, "mean_frequency_by_element_cm-1": {"Sr": 160, "Ca": 219, "F": 264}, "debye_temperature_of_the_mean_frequency_K": 465, "widest_gap_cm-1": 0, "zero_point_energy_meV_per_atom": 45.1, "vibrational_free_energy_meV_per_atom": {"50 K": 45, "100 K": 43, "200 K": 32, "298 K": 11, "600 K": -93, "1000 K": -290}, "vibrational_entropy_J_per_K_mol_atoms": {"50 K": 1.1, "100 K": 5.5, "200 K": 16.1, "298 K": 24.4, "600 K": 40.7, "1000 K": 53.2}, "isochoric_heat_capacity_J_per_K_mol_atoms": {"50 K": 3.0, "100 K": 10.7, "200 K": 19.2, "298 K": 22.1, "600 K": 24.2, "1000 K": 24.7}, "isochoric_specific_heat_at_298_K_J_per_g_K": 0.705, "mean_on_site_force_constant_N_per_m": {"Sr": 159, "Ca": 127, "F": 85}, "rms_displacement_along_one_axis_at_298_K_Å": {"Sr": 0.078, "Ca": 0.082, "F": 0.098}, "rms_displacement_along_one_axis_at_0_K_Å": {"Sr": 0.038, "Ca": 0.047, "F": 0.062}, "rms_displacement_by_axis_at_298_K_Å": {"Sr": {"c": 0.078, "perpendicular to c": 0.079}, "Ca": {"c": 0.082, "perpendicular to c": 0.082}, "F": {"c": 0.097, "perpendicular to c": 0.098}}}, "structure": {"cell": {"a": 3.923, "c": 16.751}, "sites": [["Sr", "2a", 0, 0, 0], ["Ca", "4e", 0, 0, 0.3302], ["F", "4d", 0, 0.5, 0.25], ["F", "8g", 0, 0.5, 0.0892]], "relaxed_in": "r²SCAN", "starting_structure": "a calculated one from the Alexandria database"}, "ground_state": {"method": "r²SCAN", "program": "dft", "energy_above_hull_meV_per_atom": 14, "magnetic_order": "none"}, "notes_on_the_results": {"notes": ["The zone's boundary is listed only where a wave doubles the cell. The softest mode there has 55% of its kinetic energy on Sr and 35% on F, and moves the atoms mostly perpendicular to c. Sr moves furthest.", "The spectrum has no gap wider than 6 cm⁻¹."]}, "run_times": {"this_property": ["r²SCAN single point, 27 runs: from 8 s (9 atoms, 128 k-points) to 30 s (18 atoms, 64 k-points) on 4 vCPUs (AMD EPYC), summing to 9.8 min.", "r²SCAN single point, 27 runs (36 atoms, 32 k-points): 13 to 22 s each on 16 vCPUs (AMD EPYC), summing to 7.9 min.", "r²SCAN DFPT permittivity and Born charges with their ground state (9 atoms, 64 k-points, further k-points of its own for the field's response): 15 s on 4 vCPUs (AMD EPYC).", "phonopy, phonon spectrum and thermal properties from given force constants (9 atoms): 3 s on 4 vCPUs (AMD EPYC).", "phonopy, phonon density of states from given force constants (9 atoms): 3 s on 4 vCPUs (AMD EPYC).", "phonopy, phonon dispersion from given force constants (9 atoms): 2 s on 4 vCPUs (AMD EPYC).", "Together these used 2.8 vCPU-hours."]}}